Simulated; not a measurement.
{"formula": "Ca5Au4Ga", "space_group": "P4/mmm", "property": "orbital make-up of the electronic states", "method": {"name": "r²SCAN, with Löwdin's projections of the states", "program": "our DFT code", "known_error": "In our tests on 61 crystals, our DFT code and VASP agreed within 0.05 eV on a centre and 1 point on a share nine times in ten, but another choice of orbitals often changes a share by 10 to 60% of itself, and typically moves a centre by 0.1 eV, or by 0.3 for an early metal's d and 0.7 for a metal's p."}, "notes": ["Our DFT code projects the states on free atoms' orbitals, made orthogonal by Löwdin's method, and our own script averages over energy, so counts and shares are approximate.", "A shell's centre is the mean energy of the middle 80% of its filled states, over all its element's atoms, and its marks are the means around their 10% and 90% points. Its count includes its share of the bonds, so a formally empty shell has one too.", "Energies are from the Fermi level, and states are counted down to −12 eV, or −17 for Ga 4s and Ga 4p. A shell may have gaps between its marks, so its centre is a mean and needn't be a level. Weight in a distant band can pull a mark far out, and the centre too.", "Densities of states are of both spins, and are converged to about 5%, except beside narrow peaks and in dips. Those at the Fermi level are averaged over about 0.1 eV, so beside a steep edge they take in its tail.", "The empty d shell of Ca is projected on for the shares, and not for the counts.", "The d shell of Ca is wide enough to take in part of the neighbours' states, so its weight at the Fermi level can be too high.", "These states are calculated without spin–orbit coupling, which would split Au 5d."], "caution": "Some of these results are doubtful; see the notes after them.", "values": {"filled_shells": {"Au 5d": {"electrons_per_atom": 9.8, "centre_eV": -4.7, "lower_mark_eV": -5.2, "upper_mark_eV": -4.0}, "Ga 4s": {"electrons_per_atom": 1.6, "centre_eV": -5.71, "lower_mark_eV": -7.1, "upper_mark_eV": -2.8}, "Ga 4p": {"electrons_per_atom": 2.9, "centre_eV": -1.3, "lower_mark_eV": -4.2, "upper_mark_eV": -0.3}}, "states_at_the_fermi_level_per_eV_per_atom": 0.58, "mean_states_per_eV_per_atom_in_ranges_from_the_fermi_level": {"−1.5 to 0 eV": 0.39, "−0.3 to 0 eV": 0.58, "0 to 0.3 eV": 0.57, "0 to 1.5 eV": 0.49}, "shares_at_the_fermi_level_percent": {"Ca 3d": 46, "Ga 4p": 11, "Au 5d": 3, "Ga 4s": 1, "the rest": 40}, "states_at_the_fermi_level_per_eV_per_atom_of_its_element": {"Ca 3d": 0.54, "Au 5d": 0.046, "Ga 4s": 0.037, "Ga 4p": 0.62}}, "structure": {"cell": {"a": 3.592, "c": 18.34}, "sites": [["Ca", "1a", 0, 0, 0], ["Ca", "2g", 0, 0, 0.198], ["Ca", "2g", 0, 0, 0.3961], ["Au", "2h", 0.5, 0.5, 0.0985], ["Au", "2h", 0.5, 0.5, 0.2982], ["Ga", "1d", 0.5, 0.5, 0.5]], "relaxed_in": "r²SCAN", "starting_structure": "a calculated one from the Alexandria database"}, "ground_state": {"method": "r²SCAN", "program": "our DFT code", "energy_above_hull_meV_per_atom": 42, "magnetic_order": "none"}, "notes_on_the_results": {"notes": ["Within 1.5 eV of the Fermi level the density of states, per eV and atom and averaged over about 0.1 eV, is highest (0.60) at −0.05 eV. Within 1.5 eV of the Fermi level it is lowest (0.21) at the lower end of that range.", "The rest of the states lies in shells that aren't named, such as most elements' outer s, or in no orbital, as between the atoms. At the Fermi level it is so large that the named shells are a poor description. Most metals' empty p shells aren't projected on, so their neighbours' counts and shares take in part of that weight."]}, "run_times": {"this_property": ["Our DFT code, r²SCAN single point with density of states, 2 runs (10 atoms, 300 k-points, 1,296-point k-mesh for the density of states): 20 to 21 s each on 16 vCPUs (AMD EPYC).", "Of these, the runs added for the analysis of the shells (methods run: r²SCAN) used 5.3 vCPU-minutes.", "Of these, the runs added for the analysis of the Fermi level (methods run: r²SCAN) used 5.6 vCPU-minutes.", "A calculation may also rest on runs that weren't added for it."]}}